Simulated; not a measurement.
{"material": "amorphous B₀.₇La₀.₃O₁.₅ on 4H-SiC", "family": "amorphous insulators on GaN and silicon carbide", "design": {"channel": "4H-SiC", "host": "B", "guest": "La", "share": 0.3, "nitrogen": 0}, "what": "one periodic stack of amorphous B₀.₇La₀.₃O₁.₅ and 4H-SiC(0001), with two interfaces", "formula": "La13B31C120H24O78Si120", "method": "Quenched from the melt with the learned potential PET-MAD, and partly relaxed in r²SCAN with the channel's inner planes held. The barriers use this stack's line-up, HSE06 edges for the channel, and dielectric-dependent PBE0 edges for the vibrating glass. The channel is two mirrored halves, whose backs are capped with hydrogen and face each other across a gap.", "check_against_measurements": {"summary": "Barriers for holes were compared with 18 photoemission values from three groups, mostly of simple oxides on GaN. A change of insulator within one group's values was 0.63 eV off, against 1.03 eV for predicting no change, but among the metal oxides alone it was hardly better than predicting no change. Barriers for electrons failed the same check (1.6 eV off, no better than no change), and oxynitrides, the interface's own dipole and the other properties are unchecked.", "properties": {"barrier for holes": {"bar": "missed, with an error in a change of 0.63 eV, where 0.5 was allowed and predicting no change gives 1.03", "least_change_taken_as_resolved": "0.65 eV"}}, "failed": {"barrier for electrons": "an error in a change of 1.63 eV, against a bar of 0.50 and 1.60 for predicting no change"}}, "known_limit": "Against 12 measured cases on GaN and SiC, ten of this method's conduction edges were within about 0.8 eV, as often high as low. MgO's was about 3 eV too low, and that of an oxide of Al and Ti 1.5 eV too high. So a change in the barrier for electrons between insulators was no better than predicting none.", "caveats": ["By our own rule, a cell is partly crystallised if its cations' strongest Bragg peak is over half a perfect crystal's. Glassy ones have 0.15 to 0.4 of it, and some lie between.", "The hybrid's gaps of these glasses can miss those of real films by about 2 eV either way. Silica's is 9.9 eV against a measured 8.9 (Afanas'ev and Stesmans, 2000), and MgO's barriers on GaN are 2.3 eV for holes and 0.1 for electrons, against a measured 1.2 and 2.8 (Supardan and colleagues, 2019)."], "quench_ps": 13.8, "partly_crystallised": false, "strongest_bragg_peak_of_the_cations": 0.177, "barriers_ev": {"electrons": 1.4, "holes": 3.056}, "r2scan_gap_at_one_k_point_ev": 2.268, "largest_force_left_ev_angstrom": 0.177, "structure_from_learned_potential": {"lattice_angstrom": [[9.228, 5.328, 0.0], [-9.228, 5.328, 0.0], [0.0, 0.0, 47.845]], "sites_fractional": [["Si", 0.0015, 0.5067, 0.5731], ["Si", 0.1667, 0.8326, 0.5719], ["Si", 0.0016, 0.0036, 0.5712], ["Si", 0.1668, 0.336, 0.5736], ["Si", 0.3371, 0.6704, 0.5758], ["Si", 0.324, 0.1625, 0.5725], ["Si", 0.5036, 0.501, 0.5727], ["Si", 0.6666, 0.8372, 0.5732], ["Si", 0.5011, 0.004, 0.5727], ["Si", 0.6639, 0.3359, 0.5713], ["Si", 0.8416, 0.6725, 0.5714], ["Si", 0.8336, 0.1764, 0.5762], ["C", 0.1701, 0.6679, 0.5597], ["C", 0.3318, 0.0007, 0.5597], ["C", 0.1652, 0.1702, 0.5585], ["C", 0.3371, 0.5035, 0.5611], ["C", 0.5, 0.8355, 0.56], ["C", 0.4946, 0.3308, 0.5598], ["C", 0.6703, 0.6691, 0.5602], ["C", 0.834, 0.0062, 0.561], ["C", 0.6675, 0.171, 0.5599], ["C", 0.8333, 0.502, 0.559], ["C", 0.0031, 0.8377, 0.5582], ["C", 0.0011, 0.3389, 0.5609], ["Si", 0.1678, 0.6665, 0.5204], ["Si", 0.3328, 0.9998, 0.5202], ["Si", 0.1664, 0.1675, 0.5198], ["Si", 0.3339, 0.501, 0.5209], ["Si", 0.4994, 0.8332, 0.5207], ["Si", 0.4984, 0.3325, 0.5201], ["Si", 0.6672, 0.6671, 0.5203], ["Si", 0.8332, 0.0018, 0.5209], ["Si", 0.6674, 0.1673, 0.5205], ["Si", 0.8336, 0.5001, 0.5198], ["Si", 0.0006, 0.8341, 0.5195], ["Si", 0.9999, 0.3341, 0.521], ["C", 0.1667, 0.5, 0.5071], ["C", 0.3333, 0.8333, 0.5071], ["C", 0.1667, 1.0, 0.5071], ["C", 0.3333, 0.3333, 0.5071], ["C", 0.5, 0.6667, 0.5071], ["C", 0.5, 0.1667, 0.5071], ["C", 0.6667, 0.5, 0.5071], ["C", 0.8333, 0.8333, 0.5071], ["C", 0.6667, 1.0, 0.5071], ["C", 0.8333, 0.3333, 0.5071], ["C", 0.0, 0.6667, 0.5071], ["C", 0.0, 0.1667, 0.5071], ["Si", 0.1667, 0.5, 0.4675], ["Si", 0.3333, 0.8333, 0.4675], ["Si", 0.1667, 1.0, 0.4675], ["Si", 0.3333, 0.3333, 0.4675], ["Si", 0.5, 0.6667, 0.4675], ["Si", 0.5, 0.1667, 0.4675], ["Si", 0.6667, 0.5, 0.4675], ["Si", 0.8333, 0.8333, 0.4675], ["Si", 0.6667, 1.0, 0.4675], ["Si", 0.8333, 0.3333, 0.4675], ["Si", 0.0, 0.6667, 0.4675], ["Si", 0.0, 0.1667, 0.4675], ["C", 0.1667, 0.6667, 0.4543], ["C", 0.3333, 0.0, 0.4543], ["C", 0.1667, 0.1667, 0.4543], ["C", 0.3333, 0.5, 0.4543], ["C", 0.5, 0.8333, 0.4543], ["C", 0.5, 0.3333, 0.4543], ["C", 0.6667, 0.6667, 0.4543], ["C", 0.8333, 0.0, 0.4543], ["C", 0.6667, 0.1667, 0.4543], ["C", 0.8333, 0.5, 0.4543], ["C", 0.0, 0.8333, 0.4543], ["C", 0.0, 0.3333, 0.4543], ["Si", 0.1667, 0.6667, 0.4149], ["Si", 0.3333, 0.0, 0.4149], ["Si", 0.1667, 0.1667, 0.4149], ["Si", 0.3333, 0.5, 0.4149], ["Si", 0.5, 0.8333, 0.4149], ["Si", 0.5, 0.3333, 0.4149], ["Si", 0.6667, 0.6667, 0.4149], ["Si", 0.8333, 0.0, 0.4149], ["Si", 0.6667, 0.1667, 0.4149], ["Si", 0.8333, 0.5, 0.4149], ["Si", 0.0, 0.8333, 0.4149], ["Si", 0.0, 0.3333, 0.4149], ["C", 1.0, 0.5, 0.4018], ["C", 0.1667, 0.8333, 0.4018], ["C", 0.0, 0.0, 0.4018], ["C", 0.1667, 0.3333, 0.4018], ["C", 0.3333, 0.6667, 0.4018], ["C", 0.3333, 0.1667, 0.4018], ["C", 0.5, 0.5, 0.4018], ["C", 0.6667, 0.8333, 0.4018], ["C", 0.5, 1.0, 0.4018], ["C", 0.6667, 0.3333, 0.4018], ["C", 0.8333, 0.6667, 0.4018], ["C", 0.8333, 0.1667, 0.4018], ["Si", 1.0, 0.5, 0.3623], ["Si", 0.1667, 0.8333, 0.3623], ["Si", 0.0, 0.0, 0.3623], ["Si", 0.1667, 0.3333, 0.3623], ["Si", 0.3333, 0.6667, 0.3623], ["Si", 0.3333, 0.1667, 0.3623], ["Si", 0.5, 0.5, 0.3623], ["Si", 0.6667, 0.8333, 0.3623], ["Si", 0.5, 1.0, 0.3623], ["Si", 0.6667, 0.3333, 0.3623], ["Si", 0.8333, 0.6667, 0.3623], ["Si", 0.8333, 0.1667, 0.3623], ["C", 0.1667, 0.6667, 0.3491], ["C", 0.3333, 0.0, 0.3491], ["C", 0.1667, 0.1667, 0.3491], ["C", 0.3333, 0.5, 0.3491], ["C", 0.5, 0.8333, 0.3491], ["C", 0.5, 0.3333, 0.3491], ["C", 0.6667, 0.6667, 0.3491], ["C", 0.8333, 0.0, 0.3491], ["C", 0.6667, 0.1667, 0.3491], ["C", 0.8333, 0.5, 0.3491], ["C", 0.0, 0.8333, 0.3491], ["C", 0.0, 0.3333, 0.3491], ["H", 0.1667, 0.6667, 0.3267], ["H", 0.3333, 0.0, 0.3267], ["H", 0.1667, 0.1667, 0.3267], ["H", 0.3333, 0.5, 0.3267], ["H", 0.5, 0.8333, 0.3267], ["H", 0.5, 0.3333, 0.3267], ["H", 0.6667, 0.6667, 0.3267], ["H", 0.8333, 0.0, 0.3267], ["H", 0.6667, 0.1667, 0.3267], ["H", 0.8333, 0.5, 0.3267], ["H", 0.0, 0.8333, 0.3267], ["H", 0.0, 0.3333, 0.3267], ["Si", 0.0027, 0.499, 0.0018], ["Si", 0.1651, 0.8334, 0.999], ["Si", 0.9903, 0.9962, 0.9984], ["Si", 0.1638, 0.3373, 0.0002], ["Si", 0.3327, 0.6696, 0.9994], ["Si", 0.3378, 0.165, 0.999], ["Si", 0.4983, 0.4999, 0.9998], ["Si", 0.6693, 0.8354, 0.0023], ["Si", 0.4994, 0.0049, 0.0002], ["Si", 0.6701, 0.3387, 0.0018], ["Si", 0.8309, 0.6626, 0.0015], ["Si", 0.8314, 0.1682, 0.0001], ["C", 0.1664, 0.6684, 0.0132], ["C", 0.3312, 0.9985, 0.0133], ["C", 0.1657, 0.1656, 0.0096], ["C", 0.3322, 0.5013, 0.013], ["C", 0.5011, 0.837, 0.0125], ["C", 0.4997, 0.3336, 0.0131], ["C", 0.6658, 0.6661, 0.0138], ["C", 0.8332, 0.003, 0.0141], ["C", 0.6659, 0.1694, 0.0133], ["C", 0.8369, 0.5012, 0.0145], ["C", 0.9975, 0.8337, 0.0121], ["C", 0.9981, 0.3319, 0.0145], ["Si", 0.1668, 0.6672, 0.0526], ["Si", 0.333, 0.9996, 0.0526], ["Si", 0.1665, 0.1662, 0.0515], ["Si", 0.333, 0.5003, 0.0524], ["Si", 0.4999, 0.8341, 0.0525], ["Si", 0.4995, 0.3331, 0.0526], ["Si", 0.6664, 0.6664, 0.053], ["Si", 0.8338, 0.0008, 0.053], ["Si", 0.6665, 0.167, 0.0528], ["Si", 0.8342, 0.5002, 0.0534], ["Si", 0.9997, 0.8337, 0.0522], ["Si", 0.9997, 0.333, 0.0532], ["C", 0.1667, 0.5, 0.0657], ["C", 0.3333, 0.8333, 0.0657], ["C", 0.1667, 1.0, 0.0657], ["C", 0.3333, 0.3333, 0.0657], ["C", 0.5, 0.6667, 0.0657], ["C", 0.5, 0.1667, 0.0657], ["C", 0.6667, 0.5, 0.0657], ["C", 0.8333, 0.8333, 0.0657], ["C", 0.6667, 1.0, 0.0657], ["C", 0.8333, 0.3333, 0.0657], ["C", 0.0, 0.6667, 0.0657], ["C", 0.0, 0.1667, 0.0657], ["Si", 0.1667, 0.5, 0.1052], ["Si", 0.3333, 0.8333, 0.1052], ["Si", 0.1667, 1.0, 0.1052], ["Si", 0.3333, 0.3333, 0.1052], ["Si", 0.5, 0.6667, 0.1052], ["Si", 0.5, 0.1667, 0.1052], ["Si", 0.6667, 0.5, 0.1052], ["Si", 0.8333, 0.8333, 0.1052], ["Si", 0.6667, 1.0, 0.1052], ["Si", 0.8333, 0.3333, 0.1052], ["Si", 0.0, 0.6667, 0.1052], ["Si", 0.0, 0.1667, 0.1052], ["C", 0.1667, 0.6667, 0.1184], ["C", 0.3333, 0.0, 0.1184], ["C", 0.1667, 0.1667, 0.1184], ["C", 0.3333, 0.5, 0.1184], ["C", 0.5, 0.8333, 0.1184], ["C", 0.5, 0.3333, 0.1184], ["C", 0.6667, 0.6667, 0.1184], ["C", 0.8333, 0.0, 0.1184], ["C", 0.6667, 0.1667, 0.1184], ["C", 0.8333, 0.5, 0.1184], ["C", 0.0, 0.8333, 0.1184], ["C", 0.0, 0.3333, 0.1184], ["Si", 0.1667, 0.6667, 0.1579], ["Si", 0.3333, 0.0, 0.1579], ["Si", 0.1667, 0.1667, 0.1579], ["Si", 0.3333, 0.5, 0.1579], ["Si", 0.5, 0.8333, 0.1579], ["Si", 0.5, 0.3333, 0.1579], ["Si", 0.6667, 0.6667, 0.1579], ["Si", 0.8333, 0.0, 0.1579], ["Si", 0.6667, 0.1667, 0.1579], ["Si", 0.8333, 0.5, 0.1579], ["Si", 0.0, 0.8333, 0.1579], ["Si", 0.0, 0.3333, 0.1579], ["C", 1.0, 0.5, 0.1709], ["C", 0.1667, 0.8333, 0.1709], ["C", 0.0, 0.0, 0.1709], ["C", 0.1667, 0.3333, 0.1709], ["C", 0.3333, 0.6667, 0.1709], ["C", 0.3333, 0.1667, 0.1709], ["C", 0.5, 0.5, 0.1709], ["C", 0.6667, 0.8333, 0.1709], ["C", 0.5, 1.0, 0.1709], ["C", 0.6667, 0.3333, 0.1709], ["C", 0.8333, 0.6667, 0.1709], ["C", 0.8333, 0.1667, 0.1709], ["Si", 1.0, 0.5, 0.2105], ["Si", 0.1667, 0.8333, 0.2105], ["Si", 0.0, 0.0, 0.2105], ["Si", 0.1667, 0.3333, 0.2105], ["Si", 0.3333, 0.6667, 0.2105], ["Si", 0.3333, 0.1667, 0.2105], ["Si", 0.5, 0.5, 0.2105], ["Si", 0.6667, 0.8333, 0.2105], ["Si", 0.5, 1.0, 0.2105], ["Si", 0.6667, 0.3333, 0.2105], ["Si", 0.8333, 0.6667, 0.2105], ["Si", 0.8333, 0.1667, 0.2105], ["C", 0.1667, 0.6667, 0.2237], ["C", 0.3333, 0.0, 0.2237], ["C", 0.1667, 0.1667, 0.2237], ["C", 0.3333, 0.5, 0.2237], ["C", 0.5, 0.8333, 0.2237], ["C", 0.5, 0.3333, 0.2237], ["C", 0.6667, 0.6667, 0.2237], ["C", 0.8333, 0.0, 0.2237], ["C", 0.6667, 0.1667, 0.2237], ["C", 0.8333, 0.5, 0.2237], ["C", 0.0, 0.8333, 0.2237], ["C", 0.0, 0.3333, 0.2237], ["H", 0.1667, 0.6667, 0.246], ["H", 0.3333, 0.0, 0.246], ["H", 0.1667, 0.1667, 0.246], ["H", 0.3333, 0.5, 0.246], ["H", 0.5, 0.8333, 0.246], ["H", 0.5, 0.3333, 0.246], ["H", 0.6667, 0.6667, 0.246], ["H", 0.8333, 0.0, 0.246], ["H", 0.6667, 0.1667, 0.246], ["H", 0.8333, 0.5, 0.246], ["H", 0.0, 0.8333, 0.246], ["H", 0.0, 0.3333, 0.246], ["O", 0.1438, 0.8078, 0.6061], ["B", 0.2022, 0.9646, 0.6983], ["O", 0.3175, 0.291, 0.7866], ["O", 0.7744, 0.4976, 0.9263], ["O", 0.0209, 0.0694, 0.8803], ["O", 0.1666, 0.6695, 0.8014], ["O", 0.842, 0.5915, 0.8819], ["O", 0.656, 0.358, 0.6058], ["O", 0.0938, 0.2322, 0.6806], ["O", 0.7782, 0.5065, 0.8358], ["O", 0.1761, 0.4911, 0.7345], ["O", 0.0257, 0.3746, 0.9256], ["O", 0.7948, 0.1544, 0.6749], ["B", 0.0582, 0.4011, 0.9542], ["La", 0.7404, 0.8688, 0.8748], ["B", 0.3633, 0.3215, 0.7602], ["O", 0.867, 0.0734, 0.7379], ["O", 0.6655, 0.8307, 0.6068], ["B", 0.3793, 0.359, 0.812], ["O", 0.2918, 0.2152, 0.7402], ["O", 0.1425, 0.3533, 0.9662], ["La", 0.4844, 0.6543, 0.9355], ["O", 0.651, 0.3483, 0.874], ["O", 0.4974, 0.0098, 0.606], ["B", 0.9824, 0.1769, 0.8799], ["B", 0.8395, 0.9396, 0.7405], ["B", 0.5752, 0.4271, 0.733], ["La", 0.4355, 0.1315, 0.8734], ["O", 0.8769, 0.6845, 0.6056], ["O", 0.4315, 0.5053, 0.8149], ["O", 0.6483, 0.9008, 0.6629], ["B", 0.1572, 0.0866, 0.8885], ["B", 0.5494, 0.9626, 0.8295], ["O", 0.6325, 0.9089, 0.8283], ["B", 0.4703, 0.2658, 0.662], ["O", 0.8134, 0.8555, 0.764], ["O", 0.0124, 0.6826, 0.6462], ["La", 0.2683, 0.4404, 0.647], ["O", 0.5286, 0.1896, 0.6573], ["B", 0.8066, 0.4602, 0.7208], ["O", 0.3638, 0.1572, 0.9651], ["B", 0.171, 0.611, 0.7307], ["O", 0.8288, 0.1697, 0.9664], ["B", 0.1351, 0.3936, 0.9071], ["O", 0.4861, 0.7223, 0.8831], ["O", 0.0924, 0.3213, 0.8816], ["La", 0.6024, 0.7228, 0.7926], ["B", 0.1694, 0.5925, 0.6813], ["O", 0.022, 0.0073, 0.6057], ["B", 0.0463, 0.1213, 0.6631], ["O", 0.2198, 0.5675, 0.8446], ["B", 0.8137, 0.9303, 0.9518], ["La", 0.4279, 0.8804, 0.6435], ["O", 0.2749, 0.4789, 0.9116], ["B", 0.0134, 0.6802, 0.6156], ["O", 0.4647, 0.0113, 0.8318], ["O", 0.5213, 0.2953, 0.7202], ["O", 0.9295, 0.7782, 0.6798], ["O", 0.9012, 0.0117, 0.6608], ["B", 0.4498, 0.8285, 0.8899], ["O", 0.334, 0.6775, 0.966], ["O", 0.7233, 0.7031, 0.8375], ["O", 0.4102, 0.3399, 0.6674], ["La", 0.9282, 0.6994, 0.7589], ["B", 0.7643, 0.6163, 0.8238], ["O", 0.1683, 0.3303, 0.6072], ["B", 0.6212, 0.4519, 0.6197], ["O", 0.8188, 0.6322, 0.9672], ["O", 0.8309, 0.2025, 0.6093], ["O", 0.3327, 0.0744, 0.7053], ["O", 0.8338, 0.8554, 0.7157], ["O", 0.1488, 0.1087, 0.6471], ["B", 0.4463, 0.1103, 0.951], ["O", 0.0678, 0.4625, 0.6707], ["O", 0.3201, 0.7918, 0.9018], ["La", 0.7249, 0.1531, 0.9232], ["O", 0.678, 0.6425, 0.9067], ["B", 0.9466, 0.8607, 0.7031], ["O", 0.2881, 0.1426, 0.6068], ["O", 0.5607, 0.9696, 0.8878], ["O", 0.6866, 0.8436, 0.9678], ["O", 0.3701, 0.281, 0.835], ["La", 0.7454, 0.7563, 0.6411], ["B", 0.7547, 0.4752, 0.8638], ["La", 0.9619, 0.2947, 0.7138], ["O", 0.8955, 0.4809, 0.743], ["O", 0.4931, 0.4483, 0.7529], ["O", 0.3986, 0.744, 0.7805], ["O", 0.185, 0.8855, 0.6742], ["B", 0.0464, 0.7808, 0.6661], ["O", 0.5291, 0.4971, 0.6078], ["B", 0.3772, 0.1946, 0.7217], ["O", 0.141, 0.6539, 0.7053], ["La", 0.8084, 0.3431, 0.6461], ["O", 0.8435, 0.1372, 0.8795], ["O", 0.7809, 0.6293, 0.7953], ["La", 0.36, 0.4565, 0.8647], ["B", 0.1974, 0.6182, 0.8232], ["O", 0.5023, 0.0323, 0.9657], ["O", 0.2785, 0.2184, 0.8881], ["O", 0.9959, 0.539, 0.6072], ["B", 0.1532, 0.0883, 0.6189], ["O", 0.163, 0.9642, 0.8942], ["O", 0.8036, 0.3971, 0.6972], ["B", 0.7541, 0.4984, 0.9545], ["O", 0.4861, 0.1378, 0.924], ["O", 0.009, 0.4847, 0.9669], ["B", 0.2643, 0.7105, 0.7768], ["O", 0.6898, 0.3654, 0.9674], ["La", 0.119, 0.7642, 0.9215], ["B", 0.7575, 0.5782, 0.9054], ["O", 0.9478, 0.9755, 0.9643], ["O", 0.7164, 0.5276, 0.7279], ["O", 0.0835, 0.9316, 0.7152], ["O", 0.1884, 0.7092, 0.7533], ["O", 0.786, 0.9507, 0.9253], ["O", 0.3415, 0.67, 0.6099], ["O", 0.681, 0.5016, 0.6447], ["B", 0.7756, 0.0263, 0.6666], ["O", 0.3052, 0.6614, 0.6704], ["O", 0.1626, 0.8354, 0.9652], ["O", 0.5035, 0.5045, 0.9663]]}, "structure_after_r2scan": {"lattice_angstrom": [[9.228, 5.328, 0.0], [-9.228, 5.328, 0.0], [0.0, 0.0, 47.845]], "sites_fractional": [["Si", 0.0008, 0.5028, 0.5721], ["Si", 0.166, 0.8292, 0.5716], ["Si", 0.0018, 0.0006, 0.5712], ["Si", 0.1665, 0.3332, 0.5737], ["Si", 0.336, 0.6667, 0.5749], ["Si", 0.3246, 0.1602, 0.5719], ["Si", 0.502, 0.4974, 0.5726], ["Si", 0.6653, 0.8338, 0.5738], ["Si", 0.4996, 0.0013, 0.5728], ["Si", 0.6638, 0.3335, 0.5713], ["Si", 0.8407, 0.6688, 0.5705], ["Si", 0.8329, 0.1727, 0.5758], ["C", 0.1694, 0.6653, 0.5593], ["C", 0.3311, 0.9979, 0.5596], ["C", 0.1646, 0.1677, 0.5586], ["C", 0.3361, 0.5001, 0.5609], ["C", 0.5002, 0.8335, 0.56], ["C", 0.4947, 0.3287, 0.5596], ["C", 0.669, 0.6665, 0.5605], ["C", 0.8333, 0.0025, 0.5615], ["C", 0.6667, 0.1684, 0.56], ["C", 0.8325, 0.4986, 0.5585], ["C", 0.0027, 0.8355, 0.5581], ["C", 0.0007, 0.3354, 0.5608], ["Si", 0.1678, 0.6662, 0.5202], ["Si", 0.3326, 0.9992, 0.5202], ["Si", 0.1662, 0.1671, 0.5198], ["Si", 0.3338, 0.5002, 0.5208], ["Si", 0.4998, 0.8331, 0.5207], ["Si", 0.4983, 0.332, 0.52], ["Si", 0.6669, 0.6668, 0.5204], ["Si", 0.833, 0.0009, 0.521], ["Si", 0.6671, 0.1669, 0.5205], ["Si", 0.8333, 0.4993, 0.5196], ["Si", 0.0007, 0.834, 0.5194], ["Si", 1.0, 0.3336, 0.5208], ["C", 0.1667, 0.5, 0.5071], ["C", 0.3333, 0.8333, 0.5071], ["C", 0.1667, 1.0, 0.5071], ["C", 0.3333, 0.3333, 0.5071], ["C", 0.5, 0.6667, 0.5071], ["C", 0.5, 0.1667, 0.5071], ["C", 0.6667, 0.5, 0.5071], ["C", 0.8333, 0.8333, 0.5071], ["C", 0.6667, 1.0, 0.5071], ["C", 0.8333, 0.3333, 0.5071], ["C", 0.0, 0.6667, 0.5071], ["C", 0.0, 0.1667, 0.5071], ["Si", 0.1667, 0.5, 0.4675], ["Si", 0.3333, 0.8333, 0.4675], ["Si", 0.1667, 1.0, 0.4675], ["Si", 0.3333, 0.3333, 0.4675], ["Si", 0.5, 0.6667, 0.4675], ["Si", 0.5, 0.1667, 0.4675], ["Si", 0.6667, 0.5, 0.4675], ["Si", 0.8333, 0.8333, 0.4675], ["Si", 0.6667, 1.0, 0.4675], ["Si", 0.8333, 0.3333, 0.4675], ["Si", 0.0, 0.6667, 0.4675], ["Si", 0.0, 0.1667, 0.4675], ["C", 0.1667, 0.6667, 0.4543], ["C", 0.3333, 0.0, 0.4543], ["C", 0.1667, 0.1667, 0.4543], ["C", 0.3333, 0.5, 0.4543], ["C", 0.5, 0.8333, 0.4543], ["C", 0.5, 0.3333, 0.4543], ["C", 0.6667, 0.6667, 0.4543], ["C", 0.8333, 0.0, 0.4543], ["C", 0.6667, 0.1667, 0.4543], ["C", 0.8333, 0.5, 0.4543], ["C", 0.0, 0.8333, 0.4543], ["C", 0.0, 0.3333, 0.4543], ["Si", 0.1667, 0.6667, 0.4149], ["Si", 0.3333, 0.0, 0.4149], ["Si", 0.1667, 0.1667, 0.4149], ["Si", 0.3333, 0.5, 0.4149], ["Si", 0.5, 0.8333, 0.4149], ["Si", 0.5, 0.3333, 0.4149], ["Si", 0.6667, 0.6667, 0.4149], ["Si", 0.8333, 0.0, 0.4149], ["Si", 0.6667, 0.1667, 0.4149], ["Si", 0.8333, 0.5, 0.4149], ["Si", 0.0, 0.8333, 0.4149], ["Si", 0.0, 0.3333, 0.4149], ["C", 1.0, 0.5, 0.4018], ["C", 0.1667, 0.8333, 0.4018], ["C", 0.0, 0.0, 0.4018], ["C", 0.1667, 0.3333, 0.4018], ["C", 0.3333, 0.6667, 0.4018], ["C", 0.3333, 0.1667, 0.4018], ["C", 0.5, 0.5, 0.4018], ["C", 0.6667, 0.8333, 0.4018], ["C", 0.5, 1.0, 0.4018], ["C", 0.6667, 0.3333, 0.4018], ["C", 0.8333, 0.6667, 0.4018], ["C", 0.8333, 0.1667, 0.4018], ["Si", 1.0, 0.5, 0.3623], ["Si", 0.1667, 0.8333, 0.3623], ["Si", 0.0, 0.0, 0.3623], ["Si", 0.1667, 0.3333, 0.3623], ["Si", 0.3333, 0.6667, 0.3623], ["Si", 0.3333, 0.1667, 0.3623], ["Si", 0.5, 0.5, 0.3623], ["Si", 0.6667, 0.8333, 0.3623], ["Si", 0.5, 1.0, 0.3623], ["Si", 0.6667, 0.3333, 0.3623], ["Si", 0.8333, 0.6667, 0.3623], ["Si", 0.8333, 0.1667, 0.3623], ["C", 0.1667, 0.6667, 0.3491], ["C", 0.3333, 0.0, 0.3491], ["C", 0.1667, 0.1667, 0.3491], ["C", 0.3333, 0.5, 0.3491], ["C", 0.5, 0.8333, 0.3491], ["C", 0.5, 0.3333, 0.3491], ["C", 0.6667, 0.6667, 0.3491], ["C", 0.8333, 0.0, 0.3491], ["C", 0.6667, 0.1667, 0.3491], ["C", 0.8333, 0.5, 0.3491], ["C", 0.0, 0.8333, 0.3491], ["C", 0.0, 0.3333, 0.3491], ["H", 0.1667, 0.6667, 0.3267], ["H", 0.3333, 0.0, 0.3267], ["H", 0.1667, 0.1667, 0.3267], ["H", 0.3333, 0.5, 0.3267], ["H", 0.5, 0.8333, 0.3267], ["H", 0.5, 0.3333, 0.3267], ["H", 0.6667, 0.6667, 0.3267], ["H", 0.8333, 0.0, 0.3267], ["H", 0.6667, 0.1667, 0.3267], ["H", 0.8333, 0.5, 0.3267], ["H", 0.0, 0.8333, 0.3267], ["H", 0.0, 0.3333, 0.3267], ["Si", 0.0031, 0.4988, 0.0015], ["Si", 0.1653, 0.8332, 0.9995], ["Si", 0.9902, 0.9948, 0.9984], ["Si", 0.1637, 0.336, 0.9999], ["Si", 0.3325, 0.6687, 0.9988], ["Si", 0.338, 0.1642, 0.9987], ["Si", 0.4983, 0.4986, 1.0], ["Si", 0.6691, 0.8351, 0.0024], ["Si", 0.4991, 0.0033, 0.0003], ["Si", 0.6692, 0.3375, 0.0017], ["Si", 0.8309, 0.6625, 0.0017], ["Si", 0.8309, 0.1673, 0.9991], ["C", 0.1668, 0.6678, 0.013], ["C", 0.3314, 0.9982, 0.0135], ["C", 0.1658, 0.1649, 0.0092], ["C", 0.3319, 0.5004, 0.0127], ["C", 0.5004, 0.8355, 0.0124], ["C", 0.4994, 0.3326, 0.0131], ["C", 0.6658, 0.6657, 0.0138], ["C", 0.8333, 0.003, 0.0138], ["C", 0.6662, 0.1686, 0.013], ["C", 0.837, 0.5003, 0.0143], ["C", 0.9975, 0.833, 0.0123], ["C", 0.9977, 0.331, 0.0139], ["Si", 0.1669, 0.6669, 0.0525], ["Si", 0.333, 0.9996, 0.0526], ["Si", 0.1664, 0.166, 0.0515], ["Si", 0.3328, 0.5001, 0.0522], ["Si", 0.4996, 0.8337, 0.0524], ["Si", 0.4994, 0.3327, 0.0526], ["Si", 0.6664, 0.6662, 0.053], ["Si", 0.8338, 0.0011, 0.0528], ["Si", 0.6667, 0.1669, 0.0526], ["Si", 0.8344, 0.5, 0.0533], ["Si", 0.9994, 0.8334, 0.0523], ["Si", 0.9992, 0.3326, 0.0529], ["C", 0.1667, 0.5, 0.0657], ["C", 0.3333, 0.8333, 0.0657], ["C", 0.1667, 1.0, 0.0657], ["C", 0.3333, 0.3333, 0.0657], ["C", 0.5, 0.6667, 0.0657], ["C", 0.5, 0.1667, 0.0657], ["C", 0.6667, 0.5, 0.0657], ["C", 0.8333, 0.8333, 0.0657], ["C", 0.6667, 1.0, 0.0657], ["C", 0.8333, 0.3333, 0.0657], ["C", 0.0, 0.6667, 0.0657], ["C", 0.0, 0.1667, 0.0657], ["Si", 0.1667, 0.5, 0.1052], ["Si", 0.3333, 0.8333, 0.1052], ["Si", 0.1667, 1.0, 0.1052], ["Si", 0.3333, 0.3333, 0.1052], ["Si", 0.5, 0.6667, 0.1052], ["Si", 0.5, 0.1667, 0.1052], ["Si", 0.6667, 0.5, 0.1052], ["Si", 0.8333, 0.8333, 0.1052], ["Si", 0.6667, 1.0, 0.1052], ["Si", 0.8333, 0.3333, 0.1052], ["Si", 0.0, 0.6667, 0.1052], ["Si", 0.0, 0.1667, 0.1052], ["C", 0.1667, 0.6667, 0.1184], ["C", 0.3333, 0.0, 0.1184], ["C", 0.1667, 0.1667, 0.1184], ["C", 0.3333, 0.5, 0.1184], ["C", 0.5, 0.8333, 0.1184], ["C", 0.5, 0.3333, 0.1184], ["C", 0.6667, 0.6667, 0.1184], ["C", 0.8333, 0.0, 0.1184], ["C", 0.6667, 0.1667, 0.1184], ["C", 0.8333, 0.5, 0.1184], ["C", 0.0, 0.8333, 0.1184], ["C", 0.0, 0.3333, 0.1184], ["Si", 0.1667, 0.6667, 0.1579], ["Si", 0.3333, 0.0, 0.1579], ["Si", 0.1667, 0.1667, 0.1579], ["Si", 0.3333, 0.5, 0.1579], ["Si", 0.5, 0.8333, 0.1579], ["Si", 0.5, 0.3333, 0.1579], ["Si", 0.6667, 0.6667, 0.1579], ["Si", 0.8333, 0.0, 0.1579], ["Si", 0.6667, 0.1667, 0.1579], ["Si", 0.8333, 0.5, 0.1579], ["Si", 0.0, 0.8333, 0.1579], ["Si", 0.0, 0.3333, 0.1579], ["C", 1.0, 0.5, 0.1709], ["C", 0.1667, 0.8333, 0.1709], ["C", 0.0, 0.0, 0.1709], ["C", 0.1667, 0.3333, 0.1709], ["C", 0.3333, 0.6667, 0.1709], ["C", 0.3333, 0.1667, 0.1709], ["C", 0.5, 0.5, 0.1709], ["C", 0.6667, 0.8333, 0.1709], ["C", 0.5, 1.0, 0.1709], ["C", 0.6667, 0.3333, 0.1709], ["C", 0.8333, 0.6667, 0.1709], ["C", 0.8333, 0.1667, 0.1709], ["Si", 1.0, 0.5, 0.2105], ["Si", 0.1667, 0.8333, 0.2105], ["Si", 0.0, 0.0, 0.2105], ["Si", 0.1667, 0.3333, 0.2105], ["Si", 0.3333, 0.6667, 0.2105], ["Si", 0.3333, 0.1667, 0.2105], ["Si", 0.5, 0.5, 0.2105], ["Si", 0.6667, 0.8333, 0.2105], ["Si", 0.5, 1.0, 0.2105], ["Si", 0.6667, 0.3333, 0.2105], ["Si", 0.8333, 0.6667, 0.2105], ["Si", 0.8333, 0.1667, 0.2105], ["C", 0.1667, 0.6667, 0.2237], ["C", 0.3333, 0.0, 0.2237], ["C", 0.1667, 0.1667, 0.2237], ["C", 0.3333, 0.5, 0.2237], ["C", 0.5, 0.8333, 0.2237], ["C", 0.5, 0.3333, 0.2237], ["C", 0.6667, 0.6667, 0.2237], ["C", 0.8333, 0.0, 0.2237], ["C", 0.6667, 0.1667, 0.2237], ["C", 0.8333, 0.5, 0.2237], ["C", 0.0, 0.8333, 0.2237], ["C", 0.0, 0.3333, 0.2237], ["H", 0.1667, 0.6667, 0.246], ["H", 0.3333, 0.0, 0.246], ["H", 0.1667, 0.1667, 0.246], ["H", 0.3333, 0.5, 0.246], ["H", 0.5, 0.8333, 0.246], ["H", 0.5, 0.3333, 0.246], ["H", 0.6667, 0.6667, 0.246], ["H", 0.8333, 0.0, 0.246], ["H", 0.6667, 0.1667, 0.246], ["H", 0.8333, 0.5, 0.246], ["H", 0.0, 0.8333, 0.246], ["H", 0.0, 0.3333, 0.246], ["O", 0.1413, 0.8008, 0.6057], ["B", 0.2146, 0.9253, 0.6998], ["O", 0.337, 0.2286, 0.7925], ["O", 0.7919, 0.4999, 0.927], ["O", 0.0254, 0.0495, 0.8806], ["O", 0.1636, 0.6409, 0.8043], ["O", 0.8316, 0.5529, 0.8807], ["O", 0.6579, 0.3557, 0.6059], ["O", 0.1086, 0.217, 0.6835], ["O", 0.7407, 0.4446, 0.8376], ["O", 0.1759, 0.4655, 0.7368], ["O", 0.0369, 0.383, 0.9246], ["O", 0.8117, 0.143, 0.6746], ["B", 0.0619, 0.4022, 0.9537], ["La", 0.7459, 0.8525, 0.8753], ["B", 0.3759, 0.2582, 0.7656], ["O", 0.8763, 0.0453, 0.7385], ["O", 0.6612, 0.8253, 0.6079], ["B", 0.3945, 0.3151, 0.8163], ["O", 0.3075, 0.1487, 0.7461], ["O", 0.1423, 0.3508, 0.9657], ["La", 0.4944, 0.6523, 0.9362], ["O", 0.6783, 0.2932, 0.8786], ["O", 0.4942, 0.0059, 0.6061], ["B", 0.9921, 0.1608, 0.8815], ["B", 0.8454, 0.9123, 0.7439], ["B", 0.5778, 0.38, 0.7362], ["La", 0.4295, 0.0931, 0.8747], ["O", 0.876, 0.677, 0.6047], ["O", 0.4213, 0.4549, 0.8163], ["O", 0.6655, 0.8857, 0.6648], ["B", 0.1586, 0.0623, 0.8899], ["B", 0.5342, 0.916, 0.8304], ["O", 0.6294, 0.8776, 0.8282], ["B", 0.4859, 0.2505, 0.6649], ["O", 0.8051, 0.83, 0.768], ["O", 0.0044, 0.6679, 0.6452], ["La", 0.2784, 0.4144, 0.6478], ["O", 0.5512, 0.1833, 0.6582], ["B", 0.8139, 0.4469, 0.7206], ["O", 0.3662, 0.1558, 0.9647], ["B", 0.1808, 0.5904, 0.7327], ["O", 0.8291, 0.1697, 0.9651], ["B", 0.1454, 0.387, 0.9074], ["O", 0.4926, 0.71, 0.8831], ["O", 0.1044, 0.304, 0.8832], ["La", 0.5935, 0.6792, 0.7945], ["B", 0.1962, 0.579, 0.6828], ["O", 0.0239, 0.0023, 0.6061], ["B", 0.06, 0.1074, 0.6657], ["O", 0.241, 0.5523, 0.8464], ["B", 0.8131, 0.9159, 0.9516], ["La", 0.452, 0.8598, 0.6407], ["O", 0.2855, 0.4717, 0.9119], ["B", 0.0135, 0.6717, 0.6148], ["O", 0.4392, 0.9508, 0.8336], ["O", 0.5341, 0.2485, 0.7238], ["O", 0.9353, 0.754, 0.6821], ["O", 0.9169, 0.9939, 0.6649], ["B", 0.4576, 0.8164, 0.8898], ["O", 0.334, 0.6749, 0.965], ["O", 0.701, 0.6533, 0.8396], ["O", 0.4185, 0.3156, 0.6715], ["La", 0.93, 0.6787, 0.7623], ["B", 0.7441, 0.5662, 0.8264], ["O", 0.1689, 0.3256, 0.6075], ["B", 0.619, 0.4461, 0.6199], ["O", 0.8196, 0.6328, 0.9672], ["O", 0.8307, 0.1963, 0.6091], ["O", 0.3497, 0.0264, 0.7075], ["O", 0.8518, 0.8203, 0.7216], ["O", 0.1589, 0.106, 0.6471], ["B", 0.4462, 0.1045, 0.9513], ["O", 0.0864, 0.4517, 0.6726], ["O", 0.3268, 0.7845, 0.9002], ["La", 0.7307, 0.1619, 0.9213], ["O", 0.6556, 0.5966, 0.9032], ["B", 0.9608, 0.8313, 0.7063], ["O", 0.2903, 0.1409, 0.6062], ["O", 0.5712, 0.9568, 0.8882], ["O", 0.6851, 0.8415, 0.9679], ["O", 0.4087, 0.2577, 0.8404], ["La", 0.7663, 0.7543, 0.6399], ["B", 0.7489, 0.4227, 0.8656], ["La", 0.9668, 0.2745, 0.7143], ["O", 0.9137, 0.4811, 0.7415], ["O", 0.4943, 0.3912, 0.7572], ["O", 0.3934, 0.7057, 0.7838], ["O", 0.19, 0.8591, 0.674], ["B", 0.0489, 0.7593, 0.6666], ["O", 0.5243, 0.4887, 0.608], ["B", 0.3929, 0.1397, 0.7257], ["O", 0.1773, 0.6465, 0.7069], ["La", 0.8177, 0.3352, 0.6454], ["O", 0.8539, 0.1238, 0.8812], ["O", 0.7778, 0.5913, 0.7984], ["La", 0.3836, 0.4413, 0.8677], ["B", 0.2058, 0.5977, 0.8259], ["O", 0.5001, 0.0257, 0.9658], ["O", 0.2811, 0.193, 0.8893], ["O", 0.9951, 0.5314, 0.6064], ["B", 0.157, 0.0838, 0.6187], ["O", 0.1601, 0.9375, 0.8955], ["O", 0.8124, 0.3837, 0.6971], ["B", 0.7603, 0.4992, 0.9549], ["O", 0.4871, 0.1294, 0.9242], ["O", 0.0124, 0.4867, 0.9662], ["B", 0.2612, 0.6792, 0.7796], ["O", 0.6901, 0.3652, 0.9671], ["La", 0.1289, 0.7405, 0.9248], ["B", 0.7524, 0.5514, 0.904], ["O", 0.9474, 0.9704, 0.9642], ["O", 0.7105, 0.4929, 0.7297], ["O", 0.0993, 0.8971, 0.7172], ["O", 0.1912, 0.6841, 0.7559], ["O", 0.7835, 0.9134, 0.9241], ["O", 0.3423, 0.6655, 0.6088], ["O", 0.6778, 0.4982, 0.6448], ["B", 0.7912, 0.0114, 0.6688], ["O", 0.3285, 0.6408, 0.6703], ["O", 0.1633, 0.8351, 0.9657], ["O", 0.5047, 0.5014, 0.9664]]}, "definitions": "The barrier for holes is the channel's valence edge less the insulator's, and that for electrons is the insulator's conduction edge less the channel's. By our own rule, the glass's valence edge passes over one filled level for every 20 anions, which in oxides usually puts it 0.2 to 0.7 eV under the highest, and with nitrogen can put it further. Its conduction edge passes over up to as many empty levels that are spread over fewer than ten atoms.", "run_times": ["r²SCAN and HSE06 on the channel's crystal (8 atoms): 8 s on 16 vCPUs (Intel Xeon).", "melt, quench and vibrations of the glass with PET-MAD, 6 runs (115 atoms): 2,564 to 2,788 s each on 4 vCPUs (AMD EPYC).", "r²SCAN relaxation of the glass in the DFT code, 6 runs (115 atoms): 233 to 749 s each on 16 vCPUs (AMD EPYC).", "levels of the glass in the DFT code, once with HSE06 and twice with dielectric-dependent PBE0, 6 runs (115 atoms): 263 to 948 s each on 16 vCPUs (AMD EPYC, Intel Xeon).", "melt and quench of the insulator on the channel with PET-MAD, 10 runs (290 atoms): 742 to 2,698 s each on 16 vCPUs (AMD EPYC, Intel Xeon).", "r²SCAN relaxation of the stack in the DFT code, 10 runs (386 atoms): 237 to 485 s each on 16 vCPUs (AMD EPYC, Intel Xeon)."]}